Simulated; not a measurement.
{"formula": "CoRhPt2", "space_group": "P4/mmm", "property": "relaxed structure and formation energy", "method": {"name": "r²SCAN", "program": "dft", "known_error": "On magnetic metals in our tests, it missed measured formation enthalpies by 0.08 eV per atom and volumes by 2% on average. Its competing phases and elements may have used any of our builds. Put on one zero, their energies agreed within 0.13 meV per atom in nine of ten, but about one magnetic run in fifty ended in another state."}, "notes": ["A learned potential took the relaxation's first steps, and DFT finished it. No distortion of lower symmetry was looked for, except any that an order of spins or orbitals brings, so the crystal may be unstable against one.", "The values with spin–orbit coupling rest on a further run, with no atom moved and the spins started along c. All the others leave it out.", "The hull is built from a list of measured and predicted phases of these elements, in the same method. Most of those were relaxed by a learned potential and then loosely by DFT, which in a few left the potential's cell as it was.", "In our tests the cohesive energies of 22 transition metals missed by 0.4 eV per atom on average, and a compound carries its elements' errors in proportion.", "The states at the Fermi level are averaged over about 0.1 eV.", "The formation energy is relative to ferromagnetic fcc Co (lower in r²SCAN than its usual form), fcc Rh and fcc Pt.", "Our list of phases has no other structure of this formula, so none was compared.", "r²SCAN puts the magnetic metals Cr, Fe and Co too low in energy beside many of their compounds, so one that has been made can seem unstable, most of all where that element is among its competing phases. In our tests, the formation energies of CoSb, Co₂P, Zr₂Co, HfCo₂, FeGe, FeSi and Cr₃Si lay about 0.1 to 0.2 eV per atom above measured ones, but those of Pt's alloys with Cr or Fe (CrPt₃, FePt, FePt₃ and Fe₃Pt) lay about as far below.", "r²SCAN can give a metal moments that are too large, or that the real one lacks, and can choose the wrong order."], "structure": {"cell": {"a": 3.816, "c": 3.856}, "sites": [["Co", "1a", 0, 0, 0], ["Rh", "1c", 0.5, 0.5, 0], ["Pt", "2e", 0, 0.5, 0.5]], "relaxed_in": "r²SCAN", "before_relaxation": {"source": "a calculated one from the Alexandria database", "space_group": "P4/mmm", "cell": {"a": 3.842, "c": 3.869}, "sites": [["Co", "1a", 0, 0, 0], ["Rh", "1c", 0.5, 0.5, 0], ["Pt", "2e", 0, 0.5, 0.5]]}}, "values": {"formation_energy_eV_per_atom": -0.098, "energy_above_hull_meV_per_atom": 17, "cohesive_energy_eV_per_atom": 5.48, "band_gap_eV": 0.0, "states_at_fermi_level_per_eV_per_atom": 0.93, "unenhanced_sommerfeld_coefficient_mJ_per_K2_per_mol_of_atoms": 2.2, "density_g_per_cm3": 16.32, "volume_Å3_per_atom": 14.04, "magnetic_order": "ferromagnetic", "kind_of_order_is_decided_in_this_method": true, "net_moment_μB_per_formula_unit": 3.16, "formation_energy_with_spin_orbit_eV_per_atom": -0.094, "band_gap_with_spin_orbit_eV": 0.0, "states_at_fermi_level_with_spin_orbit_per_eV_per_atom": 0.9, "dimensions_of_bonding": 3, "is_polar": false, "nearest_neighbours_Å": {"Co–Rh": 2.7, "Pt–Pt": 2.7}, "neighbours": {"Co": "4 Rh at 2.70 Å and 8 Pt at 2.71 Å [cuboctahedron]", "Rh": "4 Co at 2.70 Å and 8 Pt at 2.71 Å [cuboctahedron]", "Pt": "4 Pt at 2.70 Å, 4 Co at 2.71 Å and 4 Rh at 2.71 Å [cuboctahedron]"}, "shortest_distances_of_other_pairs_Å": {"Co–Co": 3.82, "Rh–Rh": 3.82}, "lowest_mixture_of_other_formulas": [{"formula": "CoPt2", "space_group": "I4/mmm", "share_of_atoms": 0.75, "formation_energy_eV_per_atom": -0.152, "structure_is_from": "Alexandria"}, {"formula": "Rh", "share_of_atoms": 0.25}], "energy_above_that_mixture_meV_per_atom": 17}, "run_times": {"relaxation_and_ground_state": ["The learned potential PET-OMat, first guess at the structure, which DFT may not use (4 atoms): 9 s on 4 vCPUs (AMD EPYC).", "r²SCAN single point, 12 runs: from 3 s (4 atoms, 150 k-points, spin-polarised) to 30 s (8 atoms, 384 k-points, spin-polarised, light settings) on 4 vCPUs, summing to 2.8 min.", "r²SCAN single point, 2 runs (spin-polarised): 26 s (8 atoms, 1,728 k-points) and 54 s (16 atoms, 864 k-points) on 16 vCPUs.", "r²SCAN relaxation (4 atoms, 640 k-points, spin-polarised, 4 steps): 8 s on 4 vCPUs (AMD EPYC).", "r²SCAN relaxation, 4 runs (spin-polarised): from 14 s (8 atoms, 384 k-points, 4 steps) to 51 s (8 atoms, 320 k-points, 6 steps) on 16 vCPUs, summing to 1.7 min.", "r²SCAN single point with band energies (4 atoms, 3,456 k-points, bands at 322 k-points, spin-polarised): 10 s on 16 vCPUs (AMD EPYC).", "r²SCAN single point with density of states (4 atoms, 2,662 k-points, spin-polarised): 21 s on 4 vCPUs (AMD EPYC).", "r²SCAN+SOC single point with density of states (4 atoms, 2,662 k-points): 33 s on 16 vCPUs (Intel Xeon).", "Together these used 74 vCPU-minutes."]}}